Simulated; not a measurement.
{"formula": "YAgAl2", "space_group": "R-3m", "property": "electric field gradients and quadrupole couplings", "method": {"name": "r²SCAN", "program": "dft", "known_error": "In our tests on 74 crystals, 83 quadrupole couplings of various elements lay typically 10% from the measured ones, and within 25% four times in five, though small ones can be far off."}, "notes": ["The gradients are for atoms at rest. Vzz is the tensor's principal value of largest size. A coupling is the size of eQVzz/h, for the isotope's tabulated quadrupole moment Q (Stone, IAEA, INDC(NDS)-0833, 2021). A site's number counts its element's sites in the structure's order."], "caution": "Some of these results are doubtful; see the notes after them.", "structure": {"cell": {"a": 5.554, "c": 26.268}, "sites": [["Y", "3a", 0, 0, 0], ["Y", "6c", 0, 0, 0.1416], ["Ag", "3b", 0, 0, 0.5], ["Ag", "6c", 0, 0, 0.3352], ["Al", "18h", 0.1635, 0.8365, 0.2497]], "relaxed_in": "r²SCAN", "starting_structure": "a calculated one, made by putting other elements into a structure from the Materials Project or the Crystallography Open Database and relaxing it with the learned potential PET-OMat"}, "values": {"sites": {"Y1": {"Vzz_1e21_V_per_m2": 2.04, "asymmetry": 0.0}, "Y2": {"Vzz_1e21_V_per_m2": 1.59, "asymmetry": 0.0}, "Ag1": {"Vzz_1e21_V_per_m2": 2.66, "asymmetry": 0.0}, "Ag2": {"Vzz_1e21_V_per_m2": -4.87, "asymmetry": 0.0}, "Al": {"Vzz_1e21_V_per_m2": 1.01, "asymmetry": 0.15, "Vzz_axis": "at 65° to its shortest bond (to Ag)", "isotope": "27Al", "quadrupole_coupling_size_MHz": 3.59, "highest_NQR_line_MHz": 1.07}}}, "ground_state": {"method": "r²SCAN", "program": "dft", "energy_above_hull_meV_per_atom": 18, "magnetic_order": "none"}, "notes_on_the_results": {"notes": ["By Löwdin's projections, Al's p orbital along the axis of Vzz holds 0.73 electrons, and the two across it 0.91 each on average. These counts move charge from anions to cations, so they compare only between sites with like neighbours, and to about 0.03 electron. In our tests an imbalance of under 0.2 electron followed the gradient poorly.", "At Y1, Y2, Ag1 and Ag2, a coarser mesh of k-points may change the gradient by up to a quarter, or by 0.04 × 10²¹ V/m² where it is small."]}, "run_times": {"this_property": ["r²SCAN single point with electric field gradients (12 atoms, 864 k-points): 9 s on 16 vCPUs (AMD EPYC).", "r²SCAN single point with electric field gradients (12 atoms, 392 k-points): 16 s on 4 vCPUs (AMD EPYC).", "r²SCAN single point (12 atoms, 392 k-points, spin-polarised): 32 s on 16 vCPUs (AMD EPYC).", "Together these used 12 vCPU-minutes."]}}